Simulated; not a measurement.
{"formula": "SrBi2O6", "space_group": "P-31m", "property": "a calculation that gave no result", "of": {"calculation": "a search for hops corrected by DFT", "settings": {"ion": "O", "by": "vacancy", "directions": 1}}, "method": {"name": "a search for hops corrected by DFT, for the crystal as relaxed in r²SCAN", "program": "UPET 0.3.1, and the DFT code"}, "notes": ["The remaining notes are on the crystal's structure and ground state.", "The gap in r²SCAN is typically 20 to 30% too narrow, by our tests."], "caution": "The crystal's structure or ground state is in some doubt; see the notes after the results.", "structure": {"cell": {"a": 5.571, "c": 5.369}, "sites": [["Sr", "1a", 0, 0, 0], ["Bi", "2d", "1/3", "2/3", 0.5], ["O", "6k", 0.3706, 0, 0.2831]], "relaxed_in": "r²SCAN", "starting_structure": "a measured one from the Crystallography Open Database"}, "ground_state": {"method": "r²SCAN", "program": "dft", "energy_above_hull_meV_per_atom": 21, "magnetic_order": "none"}, "notes_on_the_results": {"notes": ["No barrier is given for O by vacancies, since one candidate hop's saddle wasn't reached or wasn't sought, and the learned potential's rough energy halfway along it, 0.96 eV in this supercell, leaves open that this hop gives a lower path, once 0.05 eV is allowed for that energy's error. The search ran in the learned potential PET-OMat, in a supercell of 54 atoms that repeats every 9.6 Å, with the crystal's lattice held. The vacancy is made by removing O²⁻, against a uniform background charge. Energies are counted from the vacancy's lowest form, and the potential's values, in the same supercell, are in brackets. Those values and all of the potential's other figures below come from structures that the potential relaxed and DFT didn't. The hop calculated in r²SCAN is one of 3.05 Å in the ab plane, with its saddle at 1.09 eV (1.20). The potential's own energies, on structures that it relaxed and DFT didn't, give 1.20 eV in this supercell. Taken as they stand, DFT's give a path in the ab plane at 1.09 eV. That figure is at best an upper limit, and doesn't count as a value. Within one search, any second potential only recalculates the energies, with no atom moved, and its figures aren't given here.", "The remaining notes are on the crystal's structure and ground state.", "Learned potentials relaxed some other structures of this formula and put them higher, and DFT didn't calculate them, so one may still be lower."]}, "run_times": {"this_calculation": ["The learned potential PET-MAD, relaxations and nudged elastic bands for a vacancy's hops, then single points of the smaller cell in PET-OMat (53 atoms, at least 6 paths, minima and saddles relaxed again with 323 atoms): 24 min on 16 vCPUs (AMD EPYC).", "The learned potential PET-OMat, relaxations and nudged elastic bands for a vacancy's hops, then single points of the smaller cell in PET-MAD (53 atoms, at least 7 paths, minima and saddles relaxed again with 323 atoms): 16 min on 16 vCPUs (AMD EPYC).", "The learned potential PET-OMat, finite-difference Hessian to precondition DFT's steps, 2 runs (53 atoms): 22 to 23 s each on 4 vCPUs (Intel Xeon).", "r²SCAN single point, 12 runs (53 atoms, 1 k-point, charged cell): 14 to 29 s each on 4 vCPUs, summing to 4.0 min.", "Together these used 11 vCPU-hours."]}}